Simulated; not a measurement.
{"formula": "NbCuP2", "space_group": "Pnma", "property": "Bader charges", "method": {"name": "r²SCAN, with Bader's analysis of the density", "program": "our DFT code", "known_error": "In our tests on over 100 crystals, our DFT code's and VASP's mean charges of an element differed by 0.01 e in the median, and by about 0.3 e at most, in perchlorates, where our DFT code's match a calculation with all the electrons."}, "notes": ["Sites are numbered by element in the order of the structure's list, and are given only where an element's atoms differ by 0.05 e or more.", "A Bader charge is not an oxidation state: in a salt it's usually smaller, and in an alloy it also counts how the atoms share the space.", "Our own script averages the atoms' charges, and gives any maximum of the density on a bond between two like atoms of a non-metal or metalloid to those atoms.", "Electrons between the atoms, as in an electride, count as an atom's unless the density has a maximum there."], "values": {"mean_charges_e": {"Nb": 1.41, "Cu": 0.25, "P": -0.83}, "charges_of_unlike_sites_e": {"P1": -0.96, "P2": -0.7}, "mean_basin_volumes_Å3": {"Nb": 12.7, "Cu": 11.2, "P": 17.0}}, "structure": {"cell": {"a": 5.628, "b": 3.369, "c": 12.213}, "sites": [["Nb", "4c", 0.0111, 0.25, 0.1687], ["Cu", "4c", 0.0305, 0.25, 0.4127], ["P", "4c", 0.1498, 0.25, 0.6959], ["P", "4c", 0.1803, 0.25, 0.9665]], "relaxed_in": "r²SCAN", "starting_structure": "a calculated one from the Alexandria database"}, "ground_state": {"method": "r²SCAN", "program": "our DFT code", "energy_above_hull_meV_per_atom": 91, "magnetic_order": "none"}, "run_times": {"this_property": ["Our DFT code, r²SCAN single point with Bader charges (16 atoms, 396 k-points): 27 s on 16 vCPUs (AMD EPYC)."]}}